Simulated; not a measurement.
{"formula": "FeIr3", "space_group": "Pm-3m", "property": "electric field gradients and quadrupole couplings", "method": {"name": "r²SCAN", "program": "dft", "known_error": "These runs use the DFT code's usual PAW data, as the ground state did."}, "notes": ["The gradients are for atoms at rest. Vzz is the tensor's principal value of largest size. A coupling is the size of eQVzz/h, for the isotope's tabulated quadrupole moment Q (Stone, IAEA, INDC(NDS)-0833, 2021).", "Spin–orbit coupling is left out, which can move the gradients at and beside Ir. In our tests it moved some heavy elements' by next to nothing, and Bi's in Bi₂Se₃ by over half.", "The gradients are those of the magnetic state, whose order, uneven filling of the orbitals or slight distortion can give a site a gradient or an asymmetry that the structure's symmetry forbids. Where it makes a site's atoms differ, the largest is given. An NQR line leaves out the hyperfine field of that order, which would split it.", "The remaining notes are on the crystal's structure and ground state.", "r²SCAN puts the magnetic metals Cr, Fe and Co too low in energy beside many of their compounds, so one that has been made can seem unstable, most of all where that element is among its competing phases.", "r²SCAN can give a metal moments that are too large, or that the real one lacks, and can choose the wrong order."], "caution": "Some of these results are doubtful; see the notes after them.", "values": {"sites": {"Fe": {"Vzz_1e21_V_per_m2": 0.74, "asymmetry": 0.0}, "Ir": {"Vzz_1e21_V_per_m2": -5.6, "asymmetry": 0.0, "Vzz_axis": "along ⟨100⟩", "isotope": "191Ir", "quadrupole_coupling_size_MHz": 111, "highest_NQR_line_MHz": 55.3}}}, "structure": {"cell": {"a": 3.806}, "sites": [["Fe", "1a", 0, 0, 0], ["Ir", "3c", 0, 0.5, 0.5]], "relaxed_in": "r²SCAN", "starting_structure": "a calculated one from the Materials Project"}, "ground_state": {"method": "r²SCAN", "program": "dft", "energy_above_hull_meV_per_atom": 31, "magnetic_order": "antiferromagnetic"}, "notes_on_the_results": {"notes": ["Among the atoms of Ir, Vzz lies along 3 different directions.", "By Löwdin's projections in the DFT code, Ir's d orbitals hold 7.95 electrons, and dxy + dx²−y² − (dxz + dyz)/2 − dz² is +0.09, with z along the axis of Vzz. These counts move charge from anions to cations, so they compare only between sites with like neighbours, and to about 0.03 electron. A positive imbalance makes Vzz more positive, but uneven p orbitals, which aren't counted, often outweigh it.", "The gradient at Ir is less sure than the known error says.", "At Fe, a coarser mesh of k-points may change the gradient by up to a quarter, or by 0.04 × 10²¹ V/m² where it is small.", "The remaining notes are on the crystal's structure and ground state.", "In its magnetic order, a distortion strains the crystal by up to 0.6%, which is averaged out in the structure that is given."]}, "run_times": {"this_property": ["r²SCAN single point with electric field gradients (8 atoms, 3,584 k-points, spin-polarised): 40 s on 16 vCPUs (Intel Xeon).", "r²SCAN single point with electric field gradients on a coarser k-mesh as a check (8 atoms, 1,690 k-points, spin-polarised): 55 s on 4 vCPUs (Intel Xeon).", "r²SCAN single point (8 atoms, 810 k-points, spin-polarised): 27 s on 4 vCPUs (AMD EPYC).", "Together these used 16 vCPU-minutes."]}}